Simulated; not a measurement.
{"formula": "Mg3Ge6Sb8", "space_group": "P4_332", "property": "core-level binding energy in X-ray photoemission", "of": {"line": "Ge 3d5/2"}, "method": {"name": "HSE06 without the valence electrons' spin–orbit coupling, with a core electron taken out of one atom in a supercell of 68 atoms, and the valence electrons relaxed (ΔSCF)", "program": "dft", "known_error": "In our tests without moments, this calculation in HSE06 put 15 measured lines of elements past Ti too low by 0.4 to 2.8 eV, so only differences between one element's crystals should be set against measurements."}, "notes": ["The hole leaves the supercell charged. The DFT code adds 0.13 eV for its periodic images, with the electrons' permittivity of 12.7 that it gives in r²SCAN.", "Counted from the valence band's top, an energy tells as much of that top as of the atom's charge, and a spectrum that is counted from the Fermi level would lie higher.", "If the valence band's top is mainly of the p states of Sb, spin–orbit coupling would raise it, and the energy with it, by tenths of an eV.", "The energies are the calculation's own, with no measured line to set their scale. In the supercell, the DFT code's search for a lower state of the electrons was off. Satellites, vibrations and surfaces are left out.", "The remaining notes are on the crystal's structure and ground state.", "Without spin–orbit coupling, a narrow gap in r²SCAN+rVV10 of a compound of Sb, Te, Hg or Tl can be too wide as well as too narrow.", "With spin–orbit coupling a gap in r²SCAN+rVV10 is usually too narrow, so it needn't be nearer the real one than the gap without."], "caution": "The crystal's structure or ground state is in some doubt; see the notes after the results.", "structure": {"cell": {"a": 12.631}, "sites": [["Mg", "4a", 0.125, 0.125, 0.125], ["Mg", "8c", 0.4909, 0.4909, 0.4909], ["Ge", "24e", 0.0518, 0.3215, 0.4153], ["Sb", "8c", 0.3581, 0.3581, 0.3581], ["Sb", "24e", 0.1081, 0.1288, 0.3633]], "relaxed_in": "r²SCAN+rVV10", "starting_structure": "a calculated one from the Open Quantum Materials Database"}, "values": {"binding_energy_from_the_valence_band_top_eV": 28.58, "counted_from": "the valence band's top"}, "ground_state": {"method": "r²SCAN+rVV10", "program": "dft", "energy_above_hull_meV_per_atom": 56, "magnetic_order": "none"}, "notes_on_the_results": {"notes": ["The same calculation in plain r²SCAN gives 29.55 eV. Part of that difference is the core's own, and alike in all of the element's crystals.", "The energies include +0.06 eV, by which a finer search of the k-points moves their zero in the ground state's own functional.", "The remaining notes are on the crystal's structure and ground state.", "The ground state's band edges weren't searched for again with spin–orbit coupling, so its gap with that may be too wide."]}, "run_times": {"this_property": ["HSE06 single point (68 atoms, 4 k-points): 98 s on 16 vCPUs (AMD EPYC).", "r²SCAN DFPT permittivity and Born charges with their ground state (68 atoms, 3×3×3 k-mesh, further k-points of its own for the field's response): 3.1 min on 16 vCPUs (AMD EPYC).", "pydefect, image-charge correction: 1 s on 4 vCPUs (AMD EPYC).", "HSE06 ΔSCF core-level binding energy from a ground state and a spin-polarised core-hole run (68 atoms, 4 k-points): 95 min on 32 vCPUs (Intel Xeon).", "r²SCAN+rVV10 single point (68 atoms, 4 k-points): 33 s on 4 vCPUs (Intel Xeon).", "r²SCAN single point (68 atoms, 4 k-points): 57 s on 4 vCPUs (Intel Xeon).", "r²SCAN ΔSCF core-level binding energy from a ground state and a spin-polarised core-hole run (68 atoms, 4 k-points): 4.5 min on 16 vCPUs (Intel Xeon).", "Together these used 53 vCPU-hours."]}}